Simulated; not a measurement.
{"formula": "LaIr2SnSb", "space_group": "P4/nmm", "property": "orbital make-up of the electronic states", "method": {"name": "r²SCAN, with Löwdin's projections of the states", "program": "our DFT code", "known_error": "In our tests on 61 crystals, our DFT code and VASP agreed within 0.05 eV on a centre and 1 point on a share nine times in ten, but another choice of orbitals often changes a share by 10 to 60% of itself, and typically moves a centre by 0.1 eV, or by 0.3 for an early metal's d and 0.7 for a metal's p."}, "notes": ["Our DFT code projects the states on free atoms' orbitals, made orthogonal by Löwdin's method, and our own script averages over energy, so counts and shares are approximate.", "A shell's centre is the mean energy of the middle 80% of its filled states, over all its element's atoms, and its marks are the means around their 10% and 90% points. Its count includes its share of the bonds, so a formally empty shell has one too.", "Energies are from the Fermi level, and states are counted down to −12 eV, or −17 for La 5d, Sn 5s, Sn 5p, Sb 5s and Sb 5p. A shell may have gaps between its marks, so its centre is a mean and needn't be a level. Weight in a distant band can pull a mark far out, and the centre too.", "Densities of states are of both spins, and are converged to about 5%, except beside narrow peaks and in dips. Those at the Fermi level are averaged over about 0.1 eV, so beside a steep edge they take in its tail.", "The rest of the states lies in shells that aren't named, such as most elements' outer s, or in no orbital, as between the atoms. Most metals' empty p shells aren't projected on, so their neighbours' counts and shares take in part of that weight.", "The d shell of La is wide enough to take in part of the neighbours' states, so its weight in the filled states and at the Fermi level can be too high.", "The f shell of La is empty in the free atom, so its count is mixed in from other states, and its weight in the filled states and at the Fermi level depends much on the projection.", "These states are calculated without spin–orbit coupling, which would split Ir 5d, Sb 5p and Sn 5p."], "values": {"filled_shells": {"La 5d": {"electrons_per_atom": 2.1, "centre_eV": -2.66, "lower_mark_eV": -7.5, "upper_mark_eV": -0.4}, "La 4f": {"electrons_per_atom": 0.2, "centre_eV": -1.84, "lower_mark_eV": -4.8, "upper_mark_eV": -0.3}, "Ir 5d": {"electrons_per_atom": 8.2, "centre_eV": -2.87, "lower_mark_eV": -5.0, "upper_mark_eV": -1.4}, "Sn 5s": {"electrons_per_atom": 1.3, "centre_eV": -8.24, "lower_mark_eV": -9.4, "upper_mark_eV": -3.5}, "Sn 5p": {"electrons_per_atom": 2.7, "centre_eV": -3.53, "lower_mark_eV": -5.4, "upper_mark_eV": -1.0}, "Sb 5s": {"electrons_per_atom": 1.5, "centre_eV": -10.52, "lower_mark_eV": -12.3, "upper_mark_eV": -5.0}, "Sb 5p": {"electrons_per_atom": 3.2, "centre_eV": -4.39, "lower_mark_eV": -7.5, "upper_mark_eV": -1.0}}, "states_at_the_fermi_level_per_eV_per_atom": 0.38, "mean_states_per_eV_per_atom_in_ranges_from_the_fermi_level": {"−1.5 to 0 eV": 0.56, "−0.3 to 0 eV": 0.35, "0 to 0.3 eV": 0.51, "0 to 1.5 eV": 0.47}, "shares_at_the_fermi_level_percent": {"Ir 5d": 34, "La 5d": 28, "Sn 5p": 14, "Sb 5p": 10, "La 4f": 4, "Sb 5s": 1, "Sn 5s": 1, "the rest": 7}, "states_at_the_fermi_level_per_eV_per_atom_of_its_element": {"La 5d": 0.54, "La 4f": 0.07, "Ir 5d": 0.33, "Sn 5s": 0.021, "Sn 5p": 0.27, "Sb 5s": 0.023, "Sb 5p": 0.19}}, "structure": {"origin_choice": 2, "cell": {"a": 4.573, "c": 10.514}, "sites": [["La", "2c", 0.25, 0.25, 0.2498], ["Ir", "2a", 0.75, 0.25, 0], ["Ir", "2c", 0.25, 0.25, 0.6199], ["Sn", "2c", 0.25, 0.25, 0.8689], ["Sb", "2b", 0.75, 0.25, 0.5]], "relaxed_in": "r²SCAN", "starting_structure": "a calculated one from the Open Quantum Materials Database"}, "ground_state": {"method": "r²SCAN", "program": "our DFT code", "energy_above_hull_meV_per_atom": 27, "magnetic_order": "none"}, "notes_on_the_results": {"notes": ["Within 1.5 eV of the Fermi level the density of states, per eV and atom and averaged over about 0.1 eV, is highest (0.86) at −1.45 eV. Within 1.5 eV of the Fermi level it is lowest (0.31) at +1.20 eV.", "The remaining notes are on the crystal's structure and ground state.", "The crystal lies 27 meV per atom above another structure of this formula, one built by analogy with a form of LaRh₂SnSb, in space group P4/nmm too but with its atoms arranged differently."]}, "run_times": {"this_property": ["Our DFT code, r²SCAN single point with density of states (10 atoms, 256 k-points, 1,372-point k-mesh for the density of states): 21 s on 16 vCPUs (AMD EPYC)."]}}